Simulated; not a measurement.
{"property": "binding energies and charge levels of a defect pair", "host": "monoclinic HfO₂", "formula": "HfO2", "space_group": "P2_1/c", "defect": "Si on a site of Hf next to an interstitial O", "symbol": "Si_Hf–O_i", "method": "The defects' values and the gaps are calculated by DFT, and not measured. The main ones are the hybrid HSE06's, with PBE0's and r²SCAN's beside them where those were obtained. The program is the DFT code, a plane-wave PAW code, at 420 eV, with one mean-value k-point in each supercell. In every functional the cell is held at r²SCAN's lattice, and the host's sites and the distances between them are r²SCAN's. At each charge r²SCAN relaxed many starts in the small cell (sites, bonds made or broken, spins and random moves), and the best of those in the main cell. HSE06 then relaxed the best few at the charges that might be stable, with further starts where a carrier might settle on one atom. PBE0, whose gap is wider, relaxed HSE06's lowest states again. Charged cells have Kumagai and Oba's correction (Phys. Rev. B 89, 195205), by our own code, with the static permittivity. Band edges are the perfect crystal's in the same functional, a hybrid's from a coarse mesh plus r²SCAN's change to a fine one, and they aren't shifted to the measured gap. As a check of the size, r²SCAN's lowest structures were relaxed again in the large cell. There is no spin–orbit coupling, dispersion term or vibrational energy. Each run's spin is collinear and fixed. Open shells with no net spin were tried only on dangling bonds in a covalent crystal, or where some moments had turned over by themselves. Holes on separate anions were mostly tried only with parallel spins, so their net spin is undecided.", "known_error": "Against 60 measured levels of pairs, most of them in Si and none a deep one in an oxide, this method's HSE06 missed by 0.09 eV on average and by at most 0.42, so close levels or spins may be in the wrong order, and 14 of the 60 came out metastable or at or beyond a band's edge. Against 18 measured binding energies HSE06 missed by 0.21 eV on average and by at most 0.74, nearly always binding too strongly. Other functionals' values weren't checked against measurements. Levels in wide-gap oxides and nitrides are probably less sure, since they move with the share of exact exchange. The large cell moved about 95% of r²SCAN's levels and bindings by 0.09 eV or less, though it tends to move a layered host's further. Searching 61 defects again, with three times the random moves, found a lower state in HSE06 for 5 of them, by 0.2 to 0.5 eV, and at 7 of 183 stable charges.", "definitions": "The two parts are nearest neighbours of their kinds of site, and an interstitial lies beside its partner or on an atom beside it. A binding energy is the separate parts' energy less the pair's, so it's positive where they attract. At a fixed charge the parts share it in the cheapest way that their counted states allow, which may leave a hole (h⁺) or an electron (e⁻) to the crystal. At a given Fermi level each has its own stable charge, and electrons come and go at that level. A neutral defect is the lowest of its neutral state and its charged ones with their carriers given to the crystal, at the band's edge or self-trapped. Each charge has the lowest sites, shape and spin that were found for it, so a level may join states on unlike sites. Levels are thermodynamic. Stable charges, structures and unlabelled values are HSE06's. A level at or just beyond an edge is of a localised state, and may lie inside the real gap, above all where HSE06's is too narrow. Another functional's values are for the same charges, from its own valence band, and may lie outside its own gap. They're left out where no such state was obtained in it, or its lowest isn't counted. A state isn't counted if a carrier has over 30% of its weight spread on the far half of the atoms, so shallow, hydrogen-like levels are missing, and such a donor or acceptor shows as charged across the gap. Nor is one in which the host breaks down at an extreme charge, by joining its anions with more holes than the parts bring or by further atoms leaving their sites, though most that have a milder charge's shape do count, as do most pairs with v_O at +2. Such states weren't searched in full. A state's energy is its cell's less the perfect cell's, with its electrons exchanged at the valence band's top and no reservoir for its atoms. Its nearest atoms are in Å from its middle. An atom's moment is the spin in its share of the cell, which can be a neighbour's dangling bond's. A small v is a vacancy.", "notes_with_values_in_HSE06_unless_they_name_another_method": ["Some of these results are doubtful; see the notes after them."], "band_gap_eV": {"HSE06": 5.69, "PBE0": 6.45, "r2SCAN": 4.59}, "binding_energies": {"at_fixed_charge": [{"reaction": "Si_Hf(0) + O_i(+2) → Si_Hf–O_i(+2)", "binding_eV": {"HSE06": 0.85, "PBE0": 0.85}}, {"reaction": "Si_Hf(0) + O_i(+1) → Si_Hf–O_i(+1)", "binding_eV": {"HSE06": 1.2, "PBE0": 1.2, "r2SCAN": 1.07, "r2SCAN_in_the_large_cell": 1.03}}, {"reaction": "Si_Hf(0) + O_i(0) → Si_Hf–O_i(0)", "binding_eV": {"HSE06": 0.96, "PBE0": 0.95, "r2SCAN": 0.86, "r2SCAN_in_the_large_cell": 0.82}}, {"reaction": "Si_Hf(0) + O_i(-2) → Si_Hf–O_i(-2)", "binding_eV": {"HSE06": 0.96, "PBE0": 0.97, "r2SCAN": 0.98, "r2SCAN_in_the_large_cell": 0.97}}, {"reaction": "Si_Hf(-2) + O_i(-2) → Si_Hf–O_i(-4)", "binding_eV": {"HSE06": -0.04, "PBE0": -0.03, "r2SCAN": -0.03, "r2SCAN_in_the_large_cell": -0.12}}], "by_fermi_level_in_HSE06": [{"fermi_level": "the host's own trapped hole's", "reaction": "Si_Hf(+1) + O_i(+2) + e⁻ → Si_Hf–O_i(+2)", "binding_eV": {"HSE06": 0.25}}, {"fermi_level": "mid-gap", "reaction": "Si_Hf(0) + O_i(-2) → Si_Hf–O_i(-2)", "binding_eV": {"HSE06": 0.96}}, {"fermi_level": "the conduction band's bottom", "reaction": "Si_Hf(-2) + O_i(-2) → Si_Hf–O_i(-4)", "binding_eV": {"HSE06": -0.04}}], "between_neutral_defects_in_HSE06": {"binding_eV": {"HSE06": 0.96}, "with_their_carriers_in_the_crystal": []}}, "stable_charges_in_HSE06": [2, 1, 0, -2, -4], "charge_transition_levels": [{"transition": "(+2/+1)", "above_valence_band_eV": {"HSE06": 0.55, "PBE0": 0.93}, "below_conduction_band_in_HSE06_eV": 5.14}, {"transition": "(+1/0)", "above_valence_band_eV": {"HSE06": 1.14, "PBE0": 1.53, "r2SCAN": 0.52, "r2SCAN_in_the_large_cell": 0.53}, "below_conduction_band_in_HSE06_eV": 4.54}, {"transition": "(0/-2)", "above_valence_band_eV": {"HSE06": 2.48, "PBE0": 2.86, "r2SCAN": 1.6, "r2SCAN_in_the_large_cell": 1.59}, "below_conduction_band_in_HSE06_eV": 3.2}, {"transition": "(-2/-4)", "above_valence_band_eV": {"HSE06": 5.34, "PBE0": 5.74, "r2SCAN": 4.61, "r2SCAN_in_the_large_cell": 4.67}, "below_conduction_band_in_HSE06_eV": 0.34}], "levels_of_metastable_charges_between": [{"transition": "(0/-1)", "above_valence_band_eV": {"HSE06": 3.03, "r2SCAN": 2.03}, "below_conduction_band_in_HSE06_eV": 2.65}, {"transition": "(-1/-2)", "above_valence_band_eV": {"HSE06": 1.93, "r2SCAN": 1.16}, "below_conduction_band_in_HSE06_eV": 3.75}, {"transition": "(-2/-3)", "above_valence_band_eV": {"HSE06": 5.46, "r2SCAN": 4.65}, "below_conduction_band_in_HSE06_eV": 0.23}, {"transition": "(-3/-4)", "above_valence_band_eV": {"HSE06": 5.23, "r2SCAN": 4.57}, "below_conduction_band_in_HSE06_eV": 0.45}], "parts_alone": {"Si_Hf": {"stable_charges_in_HSE06": [1, 0, -1, -2], "charge_transition_levels": [{"transition": "(+1/0)", "above_valence_band_eV": {"HSE06": 0.7, "PBE0": 1.07, "r2SCAN": 0.11, "r2SCAN_in_the_large_cell": 0.09}, "below_conduction_band_in_HSE06_eV": 4.99}, {"transition": "(0/-1)", "above_valence_band_eV": {"HSE06": 4.7, "PBE0": 5.1, "r2SCAN": 3.89, "r2SCAN_in_the_large_cell": 3.93}, "below_conduction_band_in_HSE06_eV": 0.98}, {"transition": "(-1/-2)", "above_valence_band_eV": {"HSE06": 4.99, "PBE0": 5.39, "r2SCAN": 4.33, "r2SCAN_in_the_large_cell": 4.33}, "below_conduction_band_in_HSE06_eV": 0.69}]}, "O_i": {"stable_charges_in_HSE06": [2, 1, 0, -2], "charge_transition_levels": [{"transition": "(+2/+1)", "above_valence_band_eV": {"HSE06": 0.89, "PBE0": 1.28, "r2SCAN": -0.01, "r2SCAN_in_the_large_cell": -0.01}, "below_conduction_band_in_HSE06_eV": 4.79}, {"transition": "(+1/0)", "above_valence_band_eV": {"HSE06": 0.91, "PBE0": 1.28, "r2SCAN": 0.31, "r2SCAN_in_the_large_cell": 0.32}, "below_conduction_band_in_HSE06_eV": 4.78}, {"transition": "(0/-2)", "above_valence_band_eV": {"HSE06": 2.48, "PBE0": 2.87, "r2SCAN": 1.65, "r2SCAN_in_the_large_cell": 1.66}, "below_conduction_band_in_HSE06_eV": 3.2}], "levels_of_metastable_charges_between": [{"transition": "(0/-1)", "above_valence_band_eV": {"HSE06": 2.88, "PBE0": 3.26, "r2SCAN": 1.93, "r2SCAN_in_the_large_cell": 1.95}, "below_conduction_band_in_HSE06_eV": 2.81}, {"transition": "(-1/-2)", "above_valence_band_eV": {"HSE06": 2.09, "PBE0": 2.47, "r2SCAN": 1.38, "r2SCAN_in_the_large_cell": 1.37}, "below_conduction_band_in_HSE06_eV": 3.6}]}}, "states": [{"method": "HSE06", "charge": 2, "stable_for_fermi_levels_eV": [0.0, 0.55], "net_spin_μB": 0, "structure": "One Si lies 0.62 Å from a 7-fold site of Hf, with 5 O at 1.68 to 1.89 Å. One O lies between the sites, with 2 O at 1.41 to 1.42 Å and 1 Hf at 2.63 Å. Those two atoms are 2.52 Å apart.", "energy_eV": {"HSE06": 14524.618}, "of_which_Kumagai_Oba_correction_eV": 0.072, "nearest_atoms": ["Si -1.03 -0.13 0.72", "O 1.03 0.13 -0.72", "O 0.49 1.39 -0.41", "O 0.73 -0.74 0.36", "O -1.75 -1.39 1.56", "O -2.21 1.06 1.04", "O -1.52 -0.89 -0.78", "O -0.13 0.62 2.06", "O 1.48 -1.88 -2.11", "O 0.91 0.85 -3.13", "O 3.29 1.21 -1.40", "Hf 2.59 -0.28 -2.80", "O 2.78 1.24 1.22", "Hf 2.26 2.77 -0.18", "O -1.94 1.45 -1.63", "Hf 2.23 -2.57 -0.26"], "next_state_found": {"method": "HSE06", "higher_by_eV": {"HSE06": 0.21}, "net_spin_μB": 0, "structure": "One O lies between the sites, with 2 O at 1.41 to 1.42 Å and 2 Hf at 2.36 to 2.43 Å. One Si lies 0.60 Å from a 7-fold site of Hf, with 4 O at 1.67 to 1.76 Å. Those two atoms are 2.80 Å apart."}}, {"method": "HSE06", "charge": 1, "stable_for_fermi_levels_eV": [0.55, 1.14], "net_spin_μB": 1, "structure": "One Si lies 0.63 Å from a 7-fold site of Hf, with 6 O at 1.72 to 1.88 Å. One O lies 0.94 Å from a 3-fold site of O, with 1 O at 1.31 Å, 1 Si at 1.83 Å and 1 Hf at 2.68 Å. Those two atoms are 1.83 Å apart. Its largest moments, in μB, are 0.52 on O and 0.35 on O.", "energy_eV": {"HSE06": 14525.163}, "of_which_Kumagai_Oba_correction_eV": -0.06, "nearest_atoms": ["Si -0.50 -0.53 0.56", "O 0.50 0.53 -0.56", "O 0.57 1.78 -0.19", "O -1.45 -1.67 1.43", "O 1.06 -1.37 0.57", "O 0.22 0.34 1.98", "O -1.12 -1.32 -0.96", "O -1.83 0.76 0.90", "O -1.60 1.19 -1.75", "Hf -0.03 2.16 -2.62", "O 1.20 0.65 -3.22", "Hf 2.62 2.60 -0.29"], "next_state_found": {"method": "HSE06", "higher_by_eV": {"HSE06": 0.3}, "net_spin_μB": 1, "structure": "One O lies between the sites, with 1 O at 1.35 Å, 1 Si at 1.82 Å and 1 Hf at 2.64 Å. One Si lies 0.65 Å from a 7-fold site of Hf, with 5 O at 1.67 to 1.82 Å. Those two atoms are 1.82 Å apart. Its largest moments, in μB, are 0.46 on O, 0.36 on O and 0.11 on O."}}, {"method": "HSE06", "charge": 0, "stable_for_fermi_levels_eV": [1.14, 2.48], "net_spin_μB": 0, "structure": "One Si lies 0.48 Å from a 7-fold site of Hf, with 5 O at 1.67 to 1.83 Å. One O lies 0.94 Å from a 4-fold site of O, with 1 O at 1.40 Å, 1 Si at 1.82 Å and 2 Hf at 2.32 to 2.74 Å. Those two atoms are 1.82 Å apart. Of the host's other atoms, these have drawn apart: Hf–O from 2.25 to 2.95 Å.", "energy_eV": {"HSE06": 14526.306}, "of_which_Kumagai_Oba_correction_eV": 0, "nearest_atoms": ["O -0.44 -0.42 -0.68", "Si 0.44 0.42 0.68", "O -0.27 -1.82 -0.65", "O 1.17 1.63 -0.23", "O 0.93 0.87 2.26", "O 1.68 -0.80 0.74", "O -1.12 1.20 1.22", "O -1.24 1.57 -1.52", "Hf -1.70 -0.13 -2.60", "O -1.09 -1.47 1.77", "Hf -2.13 -2.43 0.11", "O -2.75 -1.70 -1.79", "O -0.14 -1.37 -3.49"], "next_state_found": {"method": "HSE06", "higher_by_eV": {"HSE06": 0.07}, "net_spin_μB": 0, "structure": "One O lies between the sites, with 1 O at 1.42 Å, 1 Si at 1.74 Å and 1 Hf at 2.45 Å. One Si lies 0.68 Å from a 7-fold site of Hf, with 5 O at 1.65 to 1.81 Å. Those two atoms are 1.74 Å apart."}}, {"method": "HSE06", "charge": -1, "stable_for_fermi_levels_eV": null, "net_spin_μB": 1, "structure": "One Si lies 0.71 Å from a 7-fold site of Hf, with 4 O at 1.63 to 1.65 Å. One O lies between the sites, with 1 Si at 1.63 Å, 4 O at 1.98 to 2.55 Å and 1 Hf at 2.23 Å. Those two atoms are 1.63 Å apart. Its largest moments, in μB, are 0.47 on O and 0.46 on O.", "energy_eV": {"HSE06": 14529.341}, "of_which_Kumagai_Oba_correction_eV": 0.233}, {"method": "HSE06", "charge": -2, "stable_for_fermi_levels_eV": [2.48, 5.34], "net_spin_μB": 0, "structure": "One O lies between the sites, with 4 Hf at 2.18 to 2.25 Å and 6 O at 2.42 to 2.68 Å. One O lies between the sites, with 3 Hf at 2.03 to 2.32 Å and 4 O at 2.41 to 2.62 Å. One Si lies 0.64 Å from a 7-fold site of Hf, with 4 O at 1.63 to 1.68 Å. A 3-fold site of O is empty, 1.21 Å from the O, 1.26 Å from the O and 5.02 Å from the Si.", "energy_eV": {"HSE06": 14531.275}, "of_which_Kumagai_Oba_correction_eV": 0.584, "nearest_atoms": ["O -0.34 -0.29 -0.29", "O 0.46 0.94 -2.22", "Si -0.20 -1.14 3.63", "O -1.42 -2.11 3.15", "O -0.83 0.21 4.33", "O -0.09 -0.46 2.11", "O 0.83 -2.10 4.55", "Hf -1.34 1.39 -1.40", "Hf 1.12 -0.99 -1.83", "Hf 0.91 1.02 0.94", "Hf -1.78 -1.28 1.08", "Hf 1.54 1.09 -4.27", "O 0.63 -0.71 -3.98", "O 2.32 0.03 -0.24", "O -0.84 2.12 0.53", "O -2.81 0.05 -0.21", "O -0.59 3.24 -1.99", "O 2.86 0.05 -2.79", "O 2.35 2.64 -2.99", "O -0.51 -2.17 -2.18", "O 1.64 0.23 5.21", "O -0.10 2.21 -4.68", "O 1.61 -2.68 2.09", "O -0.88 -2.96 0.51", "O -2.25 0.02 -2.80", "O 1.88 2.66 -0.35"], "next_state_found": {"method": "HSE06", "higher_by_eV": {"HSE06": 0.05}, "net_spin_μB": 0, "structure": "One O lies between the sites, with 3 Hf at 2.03 to 2.33 Å and 4 O at 2.42 to 2.63 Å. One O lies between the sites, with 4 Hf at 2.18 to 2.25 Å and 6 O at 2.42 to 2.68 Å. One Si lies 0.61 Å from a 7-fold site of Hf, with 4 O at 1.63 to 1.68 Å. A 3-fold site of O is empty, 1.26 Å from the O, 1.20 Å from the O and 5.02 Å from the Si."}}, {"method": "HSE06", "charge": -3, "stable_for_fermi_levels_eV": null, "net_spin_μB": 1, "structure": "One O lies between the sites, with 3 Hf at 2.06 to 2.22 Å and 5 O at 2.37 to 2.61 Å. One O lies between the sites, with 4 Hf at 2.12 to 2.57 Å and 6 O at 2.37 to 2.64 Å. One Si lies 0.60 Å from a 7-fold site of Hf, with 3 O at 1.66 Å. A 3-fold site of O is empty, 1.39 Å from the O, 1.03 Å from the O and 4.75 Å from the Si. Its largest moments, in μB, are 0.60 on Si.", "energy_eV": {"HSE06": 14536.731}, "of_which_Kumagai_Oba_correction_eV": 1.066}, {"method": "HSE06", "charge": -4, "stable_for_fermi_levels_eV": [5.34, 5.69], "net_spin_μB": 0, "structure": "One O lies between the sites, with 3 Hf at 2.06 to 2.21 Å and 5 O at 2.37 to 2.60 Å. One O lies between the sites, with 4 Hf at 2.12 to 2.58 Å and 6 O at 2.37 to 2.63 Å. One Si lies 0.51 Å from a 7-fold site of Hf, with 3 O at 1.74 to 1.77 Å. A 3-fold site of O is empty, 1.40 Å from the O, 1.03 Å from the O and 4.78 Å from the Si.", "energy_eV": {"HSE06": 14541.965}, "of_which_Kumagai_Oba_correction_eV": 1.724, "nearest_atoms": ["O 0.44 -0.89 -2.24", "O -0.32 0.31 -0.35", "Si -0.15 0.98 3.58", "Hf -1.36 -1.29 -1.32", "O -0.50 0.25 2.04", "O -0.95 -0.35 4.39", "O -1.52 2.06 3.27", "Hf 1.09 1.04 -1.75", "Hf 0.82 -0.95 1.00", "Hf 1.50 -1.02 -4.17", "O 0.61 0.81 -3.91", "O 2.29 0.05 -0.15", "O -0.86 -2.10 0.56", "O -0.62 -3.14 -1.91", "O -2.86 0.07 -0.09", "Hf -2.00 1.44 1.26", "O 2.33 -2.56 -2.87", "O 2.84 0.02 -2.70", "O -0.50 2.28 -2.09", "O 1.14 2.77 5.18", "O -0.14 -2.15 -4.59", "O 1.61 -0.11 5.41", "O 2.15 -0.13 2.38", "O 1.58 2.79 2.23", "O -2.28 0.08 -2.69", "O 1.84 -2.58 -0.26"], "next_state_found": {"method": "HSE06", "higher_by_eV": {"HSE06": 0.06}, "net_spin_μB": 0, "structure": "One O lies between the sites, with 3 Hf at 2.08 to 2.12 Å and 6 O at 2.32 to 2.68 Å. One Si lies 0.66 Å from a 7-fold site of Hf, with 3 O at 1.73 to 1.83 Å. Those two atoms are 3.03 Å apart. Of the host's other atoms, these have drawn together: Hf–O from 3.57 to 2.84 Å."}}, {"method": "HSE06", "charge": -5, "stable_for_fermi_levels_eV": null, "net_spin_μB": 1, "structure": "One O lies between the sites, with 3 Hf at 2.07 to 2.12 Å and 6 O at 2.32 to 2.69 Å. One Si lies 0.70 Å from a 7-fold site of Hf, with 3 O at 1.73 to 1.79 Å. Those two atoms are 3.00 Å apart. Of the host's other atoms, these have drawn together: Hf–O from 3.57 to 2.79 Å. Its largest moments, in μB, are 0.30 on Hf.", "energy_eV": {"HSE06": 14548.293}, "of_which_Kumagai_Oba_correction_eV": 2.682}, {"method": "HSE06", "charge": -6, "stable_for_fermi_levels_eV": null, "net_spin_μB": 0, "structure": "One O lies between the sites, with 3 Hf at 2.00 to 2.13 Å and 2 O at 2.31 to 2.54 Å. One O lies between the sites, with 3 Hf at 2.05 to 2.11 Å and 5 O at 2.33 to 2.56 Å. One Si lies 0.94 Å from a 7-fold site of Hf, with 2 O at 1.72 to 1.79 Å and 1 Hf at 2.78 Å. A 3-fold site of O is empty, 1.58 Å from the O, 6.24 Å from the O and 1.37 Å from the Si.", "energy_eV": {"HSE06": 14554.626}, "of_which_Kumagai_Oba_correction_eV": 3.455}], "search": {"charges_tried": [-6, -5, -4, -3, -2, -1, 0, 1, 2], "r2SCAN_relaxations_in_the_small_cell": 635, "r2SCAN_relaxations_in_the_main_cell": 70, "HSE06_relaxations": 52}, "host_crystal": {"lattice": "relaxed in r²SCAN", "primitive_cell_Å": ["5.1140 0.0000 -0.0063", "0.0000 5.1815 0.0000", "-0.8642 0.0000 5.2243"], "atoms_Å": ["Hf 0.8923 0.2168 1.5230", "Hf 3.3574 4.9648 3.6950", "Hf 3.7896 2.8075 1.0828", "Hf 0.4602 2.3740 4.1351", "O -0.1845 3.8465 2.7241", "O 4.4343 1.3350 2.4938", "O 4.0022 1.2557 5.1060", "O 0.2476 3.9258 0.1120", "O 1.6318 0.8613 3.4243", "O 2.6180 4.3202 1.7937", "O 2.1859 3.4521 4.4058", "O 2.0639 1.7294 0.8121"], "static_permittivity_in_r2SCAN_xx_yy_zz": [19.8, 18.3, 15.0], "supercells": {"small": {"atoms": 96, "nearest_image_Å": 10.6}, "main": {"atoms": 144, "nearest_image_Å": 12.4, "matrix": [[-1, 2, -1], [1, 2, 1], [2, -1, -1]], "k_point": [0.23, -0.23, -0.208]}, "large": {"atoms": 288, "nearest_image_Å": 15.9}}}, "notes_on_the_results": {"notes_with_values_in_HSE06_unless_they_name_another_method": ["Si_Hf–O_i(-4) has more electrons than such parts usually hold, near the conduction band, so some may be the host's own.", "Si_Hf–O_i(-4) fits a point charge poorly, so its correction may be off by 0.2 eV, by a rough estimate.", "Si_Hf(-2) has more electrons than such parts usually hold, near the conduction band, so some may be the host's own.", "In HSE06 the host traps a hole by itself, 0.10 eV from the band's edge, so a further one that a defect holds no more than 0.05 eV deeper isn't counted."]}, "run_times": ["search of many r²SCAN relaxations, four at a time, in the small cell, 13 runs (96 to 97 atoms): 2,207 to 5,143 s each on 16 vCPUs (AMD EPYC).", "r²SCAN relaxation, in the main cell, 71 runs: 79 to 602 s each on 8 vCPUs (AMD EPYC, Intel Xeon).", "HSE06 band edges, in the primitive cell (12 atoms): 17 s on 32 vCPUs (AMD EPYC).", "r²SCAN band edges, in the primitive cell, 2 runs (12 atoms): 8 to 42 s each on 32 vCPUs (AMD EPYC).", "HSE06 relaxation, in the main cell, 53 runs: 7 to 34 s each on one H100.", "r²SCAN relaxation, in the large cell: 94 s on 32 vCPUs (AMD EPYC).", "r²SCAN relaxation, in the large cell, 5 runs: 7 to 13 s each on one H100.", "PBE0 relaxation, in the main cell, 6 runs: 6 to 12 s each on one H100.", "PBE0 band edges, in the primitive cell (12 atoms): 15 s on 32 vCPUs (AMD EPYC)."]}